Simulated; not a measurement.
{"formula": "Lu2O2(O2)", "space_group": "C2/m", "property": "surface energy and band edges", "of": {"face": "(0 1 0)", "termination": "LuO2, with LuO2 at 1.79 Å beneath it as cut"}, "method": {"name": "r²SCAN on a slab, with HSE06 for the band edges that are marked so", "program": "dft", "known_error": "In our tests on ten faces, ionisation energies were on average 0.4 eV off in HSE06 and 0.8 in r²SCAN, and up to 1.1 and 1.7 too low (MgO), and seven faces' affinities 0.3 and 0.4 eV off on average, and up to 0.9 and 1.2; the surface energy is untested."}, "notes": ["The band edges are the crystal's own, and leave out the face's states in the gap.", "The cut breaks 19.7 Lu–O (2.23 to 2.35 Å) bonds per nm², for the two new faces together.", "The slab is bare and stoichiometric. A learned potential (PET-OMat) chose its cut and starting positions, from which r²SCAN relaxed it, with its middle held. A reconstruction may have been missed.", "The remaining notes are on the crystal's structure and ground state.", "The gap in r²SCAN is typically 20 to 30% too narrow, by our tests."], "caution": "Some of these results are doubtful; see the notes after them.", "values": {"surface_energy_J_per_m2": 1.62, "ionisation_energy_eV": 4.85, "electron_affinity_eV": 0.55, "ionisation_energy_hse06_eV": 5.71, "electron_affinity_hse06_eV": -0.22, "gap_at_face_eV": 3.12, "filled_surface_states_above_valence_top_eV": 0.42, "empty_surface_states_below_conduction_bottom_eV": 0.76, "tensile_surface_stress_averaged_over_directions_N_per_m": 0.9, "outer_atoms_move_out_from_slab_middle_A": {"O": -0.02, "Lu": -0.15}}, "structure": {"cell": {"a": 6.762, "b": 3.577, "c": 6.035, "beta": 95.77}, "sites": [["Lu", "4i", 0.1795, 0, 0.2278], ["O", "4i", 0.1454, 0, 0.8535], ["O", "4i", 0.4042, 0, 0.5478]], "relaxed_in": "r²SCAN", "starting_structure": "a calculated one from the Alexandria database", "slab": {"atoms": 54, "thickness_A": 16.1, "surface_cell": {"a": 6.03, "b": 6.76, "gamma": 84.2}}}, "ground_state": {"method": "r²SCAN", "program": "dft", "energy_above_hull_meV_per_atom": 25, "magnetic_order": "none"}, "notes_on_the_results": {"notes": ["The lowest of the face's empty states lies only 1.31 eV under the vacuum level, and so may reach well outside the face."]}, "run_times": {"this_property": ["The learned potential PET-OMat, first guess at the structure, which DFT may not use (6 atoms): 8 s on 4 vCPUs (Intel Xeon).", "The learned potential PET-OMat, screening and relaxations of candidate slabs, 3 runs (at most 128 atoms): from 34 s (1 face) to 2.4 min (14 faces) on 16 vCPUs (AMD EPYC), summing to 3.7 min.", "r²SCAN relaxation in a fixed cell, 2 runs (cell with vacuum, 6 steps): 11 s (18 atoms, 25 k-points) and 62 s (30 atoms, 15 k-points) on 4 vCPUs.", "r²SCAN single point (30 atoms, 18 k-points, cell with vacuum): 25 s on 16 vCPUs (AMD EPYC).", "r²SCAN single point, 3 runs: from 7 s (6 atoms, 162 k-points) to 15 s (18 atoms, 36 k-points, cell with vacuum) on 4 vCPUs (Intel Xeon), summing to 29 s.", "r²SCAN relaxation in a fixed cell, 4 runs (cell with vacuum): from 8 s (24 atoms, 25 k-points, 2 steps) to 27 s (42 atoms, 15 k-points, 5 steps) on 16 vCPUs (AMD EPYC), summing to 73 s.", "r²SCAN single point, 2 runs (cell with vacuum): 18 s (54 atoms, 12 k-points) and 20 s (42 atoms, 18 k-points) on 16 vCPUs (AMD EPYC).", "r²SCAN single point, 6 runs: from 11 s (18 atoms, 16 k-points, cell with vacuum) to 53 s (36 atoms, 12 k-points, cell with vacuum) on 4 vCPUs (AMD EPYC), summing to 2.5 min.", "r²SCAN single point with band energies, 3 runs (cell with vacuum): from 22 s (24 atoms, 36 k-points, bands at 61 k-points) to 44 s (42 atoms, 18 k-points, bands at 35 k-points) on 16 vCPUs (AMD EPYC), summing to 1.8 min.", "r²SCAN single point with band energies, 2 runs (6 atoms, bands at 1 k-point): 6 s (81 k-points) and 7 s (108 k-points) on 4 vCPUs (AMD EPYC).", "HSE06 single point with band energies (6 atoms, 81 k-points, bands at 8 k-points): 18 s on 16 vCPUs (Intel Xeon).", "HSE06 single point, 3 runs (cell with vacuum): from 30 s (36 atoms, 4 k-points) to 70 s (30 atoms, 8 k-points) on 16 vCPUs (AMD EPYC), summing to 2.2 min.", "Together these used 3.0 vCPU-hours.", "These runs were for 3 cuts of its faces together."]}}